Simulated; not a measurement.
{"formula": "Sc2Pt2Zn", "space_group": "P4/mbm", "property": "relaxed structure and formation energy", "method": {"name": "r²SCAN", "program": "our DFT code", "known_error": "On alloys and other crystals with few anions or none in our tests, it missed measured formation enthalpies by 0.05 eV per atom and volumes by 1.5% on average. Its competing phases and elements may have used any of our builds. Put on one zero, their energies agreed within 0.13 meV per atom in nine of ten, but about one magnetic run in fifty ended in another state."}, "notes": ["A learned potential took the relaxation's first steps, and DFT finished it. No distortion of lower symmetry was looked for, except any that an order of spins or orbitals brings, so the crystal may be unstable against one.", "The values with spin–orbit coupling rest on a further run, with no atom moved. All the others leave it out. In our tests on six compounds, our DFT code and VASP differed by 0.01 eV per atom on average in the coupling's effect on the formation energy.", "The hull is built from a list of measured and predicted phases of these elements, in the same method. Most of those were relaxed by a learned potential and then loosely by DFT, which in a few left the potential's cell as it was.", "In our tests the cohesive energies of 22 transition metals missed by 0.4 eV per atom on average, and a compound carries its elements' errors in proportion.", "The states at the Fermi level are averaged over about 0.1 eV.", "The formation energy is relative to hcp Sc (ferromagnetic in r²SCAN, unlike the real metal; the moments lower that metal by about 40 meV per Sc atom), fcc Pt and hcp Zn.", "Our list of phases has no other structure of this formula, so none was compared."], "structure": {"cell": {"a": 7.227, "c": 3.485}, "sites": [["Sc", "4g", 0.1637, 0.6637, 0], ["Pt", "4h", 0.3604, 0.8604, 0.5], ["Zn", "2b", 0, 0, 0.5]], "relaxed_in": "r²SCAN", "before_relaxation": {"source": "a calculated one from the Alexandria database", "space_group": "P4/mbm", "cell": {"a": 7.336, "c": 3.45}, "sites": [["Sc", "4g", 0.1637, 0.6637, 0], ["Pt", "4h", 0.3614, 0.8614, 0.5], ["Zn", "2b", 0, 0, 0.5]]}}, "values": {"formation_energy_eV_per_atom": -1.028, "energy_above_hull_meV_per_atom": 109, "cohesive_energy_eV_per_atom": 5.21, "band_gap_eV": 0.0, "states_at_fermi_level_per_eV_per_atom": 0.69, "unenhanced_sommerfeld_coefficient_mJ_per_K2_per_mol_of_atoms": 1.62, "density_g_per_cm3": 9.95, "volume_Å3_per_atom": 18.2, "magnetic_order": "none", "formation_energy_with_spin_orbit_eV_per_atom": -1.007, "band_gap_with_spin_orbit_eV": 0.0, "states_at_fermi_level_with_spin_orbit_per_eV_per_atom": 0.65, "dimensions_of_bonding": 3, "is_polar": false, "nearest_neighbours_Å": {"Sc–Pt": 2.66, "Pt–Zn": 2.79}, "neighbours": {"Sc": "6 Pt (2 at 2.66 and 4 at 2.81 Å), 4 Zn at 3.22 Å and 3 Sc (1 at 3.35 and 2 at 3.48 Å)", "Pt": "6 Sc (2 at 2.66 and 4 at 2.81 Å), 2 Zn at 2.79 Å and 1 Pt at 2.85 Å", "Zn": "4 Pt at 2.79 Å and 8 Sc at 3.22 Å"}, "shortest_distances_of_other_pairs_Å": {"Zn–Zn": 3.48}, "lowest_mixture_of_other_formulas": [{"formula": "ScPtZn", "space_group": "Cmcm", "share_of_atoms": 0.6, "formation_energy_eV_per_atom": -1.015, "structure_is_from": "the Materials Project"}, {"formula": "ScPt", "space_group": "Cmcm", "share_of_atoms": 0.4, "formation_energy_eV_per_atom": -1.32, "structure_is_from": "OQMD"}], "energy_above_that_mixture_meV_per_atom": 109}, "notes_on_the_results": {"notes": ["The ScPt in the mixture lies 15 meV per atom below a measured form, which is in space group Pm-3m (COD 1523662).", "No lower state came from starting with parallel or opposed spins."]}, "run_times": {"relaxation_and_ground_state": ["The learned potential PET-MAD, first guess at the structure, which DFT may not use (10 atoms): 10 s on 4 vCPUs (AMD EPYC).", "Our DFT code, r²SCAN single point, 9 runs (10 atoms): from 10 s (180 k-points, light settings) to 44 s (180 k-points, spin-polarised, light settings) on 4 vCPUs (Intel Xeon), summing to 3.0 min.", "Our DFT code, r²SCAN single point, 3 runs (20 atoms, 96 k-points, spin-polarised, light settings): 7 to 24 s each on 16 vCPUs, summing to 46 s.", "Our DFT code, r²SCAN relaxation (10 atoms, 275 k-points, 6 steps): 10 s on 16 vCPUs (Intel Xeon).", "Our DFT code, r²SCAN single point with band energies (10 atoms, 252 k-points, bands at 148 k-points): 10 s on 16 vCPUs (Intel Xeon).", "Our DFT code, r²SCAN single point with density of states (10 atoms, 108 k-points, 864-point k-mesh for the density of states): 25 s on 4 vCPUs (Intel Xeon).", "Our DFT code, r²SCAN+SOC single point with density of states (10 atoms, 108 k-points, 864-point k-mesh for the density of states): 30 s on 16 vCPUs (Intel Xeon).", "Together these used 40 vCPU-minutes."]}}